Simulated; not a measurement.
{"formula": "CuScHfSe4", "space_group": "Imma", "property": "band gap", "method": {"name": "HSE06, without phonons or spin–orbit coupling, but for the values that name the coupling", "program": "dft", "known_error": "In our tests on nine compounds of Cu with an early transition metal, HSE06 was usually too wide, by 0.3 eV on average, and in two such oxides of Ag it was within 0.25."}, "notes": ["The change that spin–orbit coupling makes to the gap is from HSE06 made self-consistent with it.", "The remaining notes are on the crystal's structure and ground state.", "r²SCAN puts Cu's and Ag's filled d levels too high, so such a compound's gap is typically 0.6 to 1.1 eV too narrow, and can close."], "values": {"band_gap_eV": 0.58, "gap_type": "direct", "valence_top_at": "Γ", "conduction_bottom_at": "Γ", "least_direct_gap_eV": 0.58, "band_gap_with_spin_orbit_eV": 0.47, "least_direct_gap_with_spin_orbit_eV": 0.47}, "structure": {"cell": {"a": 7.692, "b": 7.707, "c": 10.906}, "sites": [["Cu", "4e", 0, 0.25, 0.6198], ["Sc", "4a", 0, 0, 0], ["Hf", "4c", 0.25, 0.25, 0.25], ["Se", "8h", 0, 0.0066, 0.2494], ["Se", "8i", 0.2443, 0.25, 0.0062]], "relaxed_in": "r²SCAN", "starting_structure": "a calculated one from the Alexandria database"}, "ground_state": {"method": "r²SCAN", "program": "dft", "energy_above_hull_meV_per_atom": 0, "band_gap_eV": 0.0, "band_gap_with_spin_orbit_eV": 0.0, "magnetic_order": "none"}, "notes_on_the_results": {"notes": ["The structure was relaxed as a metal's, since r²SCAN leaves it no gap."]}, "run_times": {"this_property": ["HSE06 single point, 4 runs (14 atoms): from 17 s (16 k-points) to 39 s (48 k-points) on 16 vCPUs (AMD EPYC), summing to 1.7 min.", "HSE06 single point with band energies, 2 runs (14 atoms, bands at 4 k-points): 25 s (16 k-points) and 50 s (48 k-points) on 16 vCPUs.", "HSE06+SOC single point (14 atoms, 48 k-points): 3.4 min on 32 vCPUs (AMD EPYC).", "HSE06+SOC single point with band energies (14 atoms, 48 k-points, bands at 4 k-points): 7.9 min on 16 vCPUs (AMD EPYC).", "Together these used 4.7 vCPU-hours."]}}